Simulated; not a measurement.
{"material": "amorphous Hf₀.₅Pr₀.₅O₁.₂₇N₀.₃₂ on GaN", "family": "amorphous insulators on GaN and silicon carbide", "design": {"channel": "GaN", "host": "Hf", "guest": "Pr", "share": 0.5, "nitrogen": 0.2}, "what": "one periodic stack of amorphous Hf₀.₅Pr₀.₅O₁.₂₇N₀.₃₂ and GaN(0001), with two interfaces", "formula": "Ga120Hf20Pr20H18N134O58", "method": "Quenched from the melt with the learned potential PET-MAD, and partly relaxed in r²SCAN (our DFT code) with the channel's inner planes held. The barriers use this stack's line-up, HSE06 edges for the channel, and dielectric-dependent PBE0 edges for the vibrating glass. The channel is two mirrored halves, whose backs are capped with hydrogen and face each other across a gap.", "check_against_measurements": {"summary": "Barriers for holes were compared with 18 photoemission values from three groups, mostly of simple oxides on GaN. A change of insulator within one group's values was 0.63 eV off, against 1.03 eV for predicting no change, but among the metal oxides alone it was hardly better than predicting no change. Barriers for electrons failed the same check (1.6 eV off, no better than no change), and oxynitrides, the interface's own dipole and the other properties are unchecked.", "properties": {"barrier for holes": {"bar": "missed, with an error in a change of 0.63 eV, where 0.5 was allowed and predicting no change gives 1.03", "least_change_taken_as_resolved": "0.65 eV"}}, "failed": {"barrier for electrons": "an error in a change of 1.63 eV, against a bar of 0.50 and 1.60 for predicting no change"}}, "known_limit": "Against 12 measured cases on GaN and SiC, ten of this method's conduction edges were within about 0.8 eV, as often high as low. MgO's was about 3 eV too low, and that of an oxide of Al and Ti 1.5 eV too high. So a change in the barrier for electrons between insulators was no better than predicting none. Where our DFT code holds a lanthanide's 4f shell in the core, it uses pslibrary's PAW files with an added f projector. That projector was set by agreement with VASP, so a repeat in VASP isn't wholly independent.", "caveats": ["The learned potential treated Pr as La. DFT has Pr with its 4f shell in the core, so the edges leave out any 4f levels.", "By our own rule, a cell is partly crystallised if its cations' strongest Bragg peak is over half a perfect crystal's. Glassy ones have 0.15 to 0.4 of it, and some lie between.", "The hybrid's gaps of these glasses can miss those of real films by about 2 eV either way. Silica's is 9.9 eV against a measured 8.9 (Afanas'ev and Stesmans, 2000), and MgO's barriers on GaN are 2.3 eV for holes and 0.1 for electrons, against a measured 1.2 and 2.8 (Supardan and colleagues, 2019)."], "against_photoemission": "This very pair wasn't compared. In the check's HfO₂ on GaN, the barrier for holes is 0.31 eV above the median of 2 series of measurements (whose values span 1.3 eV). Nitrogen moves the valence edge, and this design may miss by another amount.", "quench_ps": 13.8, "partly_crystallised": false, "strongest_bragg_peak_of_the_cations": 0.324, "barriers_ev": {"electrons": 2.047, "holes": -0.925}, "r2scan_gap_at_one_k_point_ev": 1.225, "largest_force_left_ev_angstrom": 0.159, "structure_from_learned_potential": {"lattice_angstrom": [[9.567, 5.524, 0.0], [-9.567, 5.524, 0.0], [0.0, 0.0, 47.668]], "sites_fractional": [["Ga", 0.9961, 0.4983, 0.5922], ["Ga", 0.1758, 0.8353, 0.5916], ["Ga", 0.9991, 0.9997, 0.58], ["Ga", 0.1626, 0.3258, 0.5885], ["Ga", 0.3285, 0.661, 0.5799], ["Ga", 0.3356, 0.164, 0.5876], ["Ga", 0.5035, 0.5084, 0.5906], ["Ga", 0.6523, 0.8438, 0.5884], ["Ga", 0.5089, 0.9849, 0.5901], ["Ga", 0.6666, 0.3326, 0.591], ["Ga", 0.8306, 0.6663, 0.5898], ["Ga", 0.8336, 0.1697, 0.5876], ["N", 0.1609, 0.6635, 0.5761], ["N", 0.3421, 0.9973, 0.5765], ["N", 0.1683, 0.1643, 0.5734], ["N", 0.3308, 0.4938, 0.5755], ["N", 0.4895, 0.8241, 0.57], ["N", 0.5019, 0.3384, 0.5766], ["N", 0.6687, 0.6781, 0.5767], ["N", 0.8316, 0.0008, 0.5746], ["N", 0.6632, 0.1649, 0.5758], ["N", 0.8323, 0.5006, 0.5763], ["N", 0.0038, 0.8323, 0.577], ["N", 0.001, 0.3371, 0.5751], ["Ga", 0.1634, 0.6659, 0.5338], ["Ga", 0.3352, 0.999, 0.535], ["Ga", 0.1689, 0.1684, 0.5326], ["Ga", 0.3337, 0.4974, 0.5334], ["Ga", 0.5002, 0.8343, 0.5309], ["Ga", 0.5014, 0.3345, 0.535], ["Ga", 0.6668, 0.6683, 0.5349], ["Ga", 0.8311, 0.0002, 0.5329], ["Ga", 0.6653, 0.1668, 0.5346], ["Ga", 0.8329, 0.499, 0.535], ["Ga", 0.0005, 0.8306, 0.5339], ["Ga", 0.0001, 0.3346, 0.5344], ["N", 0.0, 0.5, 0.5207], ["N", 0.1667, 0.8333, 0.5207], ["N", 0.0, 0.0, 0.5207], ["N", 0.1667, 0.3333, 0.5207], ["N", 0.3333, 0.6667, 0.5207], ["N", 0.3333, 0.1667, 0.5207], ["N", 0.5, 0.5, 0.5207], ["N", 0.6667, 0.8333, 0.5207], ["N", 0.5, 0.0, 0.5207], ["N", 0.6667, 0.3333, 0.5207], ["N", 0.8333, 0.6667, 0.5207], ["N", 0.8333, 0.1667, 0.5207], ["Ga", 0.0, 0.5, 0.4796], ["Ga", 0.1667, 0.8333, 0.4796], ["Ga", 0.0, 0.0, 0.4796], ["Ga", 0.1667, 0.3333, 0.4796], ["Ga", 0.3333, 0.6667, 0.4796], ["Ga", 0.3333, 0.1667, 0.4796], ["Ga", 0.5, 0.5, 0.4796], ["Ga", 0.6667, 0.8333, 0.4796], ["Ga", 0.5, 0.0, 0.4796], ["Ga", 0.6667, 0.3333, 0.4796], ["Ga", 0.8333, 0.6667, 0.4796], ["Ga", 0.8333, 0.1667, 0.4796], ["N", 0.1667, 0.6667, 0.4662], ["N", 0.3333, 1.0, 0.4662], ["N", 0.1667, 0.1667, 0.4662], ["N", 0.3333, 0.5, 0.4662], ["N", 0.5, 0.8333, 0.4662], ["N", 0.5, 0.3333, 0.4662], ["N", 0.6667, 0.6667, 0.4662], ["N", 0.8333, 1.0, 0.4662], ["N", 0.6667, 0.1667, 0.4662], ["N", 0.8333, 0.5, 0.4662], ["N", 0.0, 0.8333, 0.4662], ["N", 1.0, 0.3333, 0.4662], ["Ga", 0.1667, 0.6667, 0.4252], ["Ga", 0.3333, 1.0, 0.4252], ["Ga", 0.1667, 0.1667, 0.4252], ["Ga", 0.3333, 0.5, 0.4252], ["Ga", 0.5, 0.8333, 0.4252], ["Ga", 0.5, 0.3333, 0.4252], ["Ga", 0.6667, 0.6667, 0.4252], ["Ga", 0.8333, 1.0, 0.4252], ["Ga", 0.6667, 0.1667, 0.4252], ["Ga", 0.8333, 0.5, 0.4252], ["Ga", 0.0, 0.8333, 0.4252], ["Ga", 1.0, 0.3333, 0.4252], ["N", 0.0, 0.5, 0.4117], ["N", 0.1667, 0.8333, 0.4117], ["N", 0.0, 0.0, 0.4117], ["N", 0.1667, 0.3333, 0.4117], ["N", 0.3333, 0.6667, 0.4117], ["N", 0.3333, 0.1667, 0.4117], ["N", 0.5, 0.5, 0.4117], ["N", 0.6667, 0.8333, 0.4117], ["N", 0.5, 0.0, 0.4117], ["N", 0.6667, 0.3333, 0.4117], ["N", 0.8333, 0.6667, 0.4117], ["N", 0.8333, 0.1667, 0.4117], ["Ga", 0.0, 0.5, 0.3707], ["Ga", 0.1667, 0.8333, 0.3707], ["Ga", 0.0, 0.0, 0.3707], ["Ga", 0.1667, 0.3333, 0.3707], ["Ga", 0.3333, 0.6667, 0.3707], ["Ga", 0.3333, 0.1667, 0.3707], ["Ga", 0.5, 0.5, 0.3707], ["Ga", 0.6667, 0.8333, 0.3707], ["Ga", 0.5, 0.0, 0.3707], ["Ga", 0.6667, 0.3333, 0.3707], ["Ga", 0.8333, 0.6667, 0.3707], ["Ga", 0.8333, 0.1667, 0.3707], ["N", 0.1667, 0.6667, 0.3572], ["N", 0.3333, 1.0, 0.3572], ["N", 0.1667, 0.1667, 0.3572], ["N", 0.3333, 0.5, 0.3572], ["N", 0.5, 0.8333, 0.3572], ["N", 0.5, 0.3333, 0.3572], ["N", 0.6667, 0.6667, 0.3572], ["N", 0.8333, 1.0, 0.3572], ["N", 0.6667, 0.1667, 0.3572], ["N", 0.8333, 0.5, 0.3572], ["N", 0.0, 0.8333, 0.3572], ["N", 1.0, 0.3333, 0.3572], ["H", 0.3333, 1.0, 0.3358], ["H", 0.1667, 0.1667, 0.3358], ["H", 0.3333, 0.5, 0.3358], ["H", 0.5, 0.8333, 0.3358], ["H", 0.6667, 0.6667, 0.3358], ["H", 0.6667, 0.1667, 0.3358], ["H", 0.8333, 0.5, 0.3358], ["H", 0.0, 0.8333, 0.3358], ["H", 1.0, 0.3333, 0.3358], ["Ga", 0.9972, 0.4955, 0.0078], ["Ga", 0.1683, 0.833, 0.9993], ["Ga", 0.9939, 0.9901, 0.9963], ["Ga", 0.1761, 0.3427, 0.995], ["Ga", 0.3345, 0.6605, 0.0129], ["Ga", 0.3306, 0.1686, 0.9962], ["Ga", 0.5112, 0.4998, 0.9985], ["Ga", 0.6599, 0.8283, 0.0023], ["Ga", 0.4965, 0.9983, 0.9991], ["Ga", 0.6666, 0.3325, 0.9993], ["Ga", 0.836, 0.6666, 0.0014], ["Ga", 0.8366, 0.1647, 0.0017], ["N", 0.1664, 0.6643, 0.0142], ["N", 0.3316, 0.0019, 0.0119], ["N", 0.1605, 0.1654, 0.0102], ["N", 0.3416, 0.4965, 0.014], ["N", 0.4965, 0.8344, 0.0155], ["N", 0.4992, 0.3291, 0.0129], ["N", 0.669, 0.6657, 0.0141], ["N", 0.8312, 0.9942, 0.0135], ["N", 0.6657, 0.164, 0.0127], ["N", 0.8322, 0.4973, 0.0148], ["N", 0.0037, 0.8326, 0.0136], ["N", 0.0075, 0.3341, 0.0136], ["Ga", 0.1648, 0.6683, 0.0568], ["Ga", 0.3335, 0.0018, 0.0536], ["Ga", 0.1655, 0.1656, 0.0523], ["Ga", 0.334, 0.4939, 0.0556], ["Ga", 0.5036, 0.8378, 0.0565], ["Ga", 0.4992, 0.3317, 0.0538], ["Ga", 0.6664, 0.6657, 0.0548], ["Ga", 0.8346, 0.9992, 0.0544], ["Ga", 0.6664, 0.1668, 0.0541], ["Ga", 0.8307, 0.4993, 0.0558], ["Ga", 0.0005, 0.8346, 0.0543], ["Ga", 0.0017, 0.3313, 0.0551], ["N", 0.0, 0.5, 0.0679], ["N", 0.1667, 0.8333, 0.0679], ["N", 0.0, 0.0, 0.0679], ["N", 0.1667, 0.3333, 0.0679], ["N", 0.3333, 0.6667, 0.0679], ["N", 0.3333, 0.1667, 0.0679], ["N", 0.5, 0.5, 0.0679], ["N", 0.6667, 0.8333, 0.0679], ["N", 0.5, 0.0, 0.0679], ["N", 0.6667, 0.3333, 0.0679], ["N", 0.8333, 0.6667, 0.0679], ["N", 0.8333, 0.1667, 0.0679], ["Ga", 0.0, 0.5, 0.109], ["Ga", 0.1667, 0.8333, 0.109], ["Ga", 0.0, 0.0, 0.109], ["Ga", 0.1667, 0.3333, 0.109], ["Ga", 0.3333, 0.6667, 0.109], ["Ga", 0.3333, 0.1667, 0.109], ["Ga", 0.5, 0.5, 0.109], ["Ga", 0.6667, 0.8333, 0.109], ["Ga", 0.5, 0.0, 0.109], ["Ga", 0.6667, 0.3333, 0.109], ["Ga", 0.8333, 0.6667, 0.109], ["Ga", 0.8333, 0.1667, 0.109], ["N", 0.1667, 0.6667, 0.1224], ["N", 0.3333, 1.0, 0.1224], ["N", 0.1667, 0.1667, 0.1224], ["N", 0.3333, 0.5, 0.1224], ["N", 0.5, 0.8333, 0.1224], ["N", 0.5, 0.3333, 0.1224], ["N", 0.6667, 0.6667, 0.1224], ["N", 0.8333, 1.0, 0.1224], ["N", 0.6667, 0.1667, 0.1224], ["N", 0.8333, 0.5, 0.1224], ["N", 0.0, 0.8333, 0.1224], ["N", 1.0, 0.3333, 0.1224], ["Ga", 0.1667, 0.6667, 0.1635], ["Ga", 0.3333, 1.0, 0.1635], ["Ga", 0.1667, 0.1667, 0.1635], ["Ga", 0.3333, 0.5, 0.1635], ["Ga", 0.5, 0.8333, 0.1635], ["Ga", 0.5, 0.3333, 0.1635], ["Ga", 0.6667, 0.6667, 0.1635], ["Ga", 0.8333, 1.0, 0.1635], ["Ga", 0.6667, 0.1667, 0.1635], ["Ga", 0.8333, 0.5, 0.1635], ["Ga", 0.0, 0.8333, 0.1635], ["Ga", 1.0, 0.3333, 0.1635], ["N", 0.0, 0.5, 0.1769], ["N", 0.1667, 0.8333, 0.1769], ["N", 0.0, 0.0, 0.1769], ["N", 0.1667, 0.3333, 0.1769], ["N", 0.3333, 0.6667, 0.1769], ["N", 0.3333, 0.1667, 0.1769], ["N", 0.5, 0.5, 0.1769], ["N", 0.6667, 0.8333, 0.1769], ["N", 0.5, 0.0, 0.1769], ["N", 0.6667, 0.3333, 0.1769], ["N", 0.8333, 0.6667, 0.1769], ["N", 0.8333, 0.1667, 0.1769], ["Ga", 0.0, 0.5, 0.2179], ["Ga", 0.1667, 0.8333, 0.2179], ["Ga", 0.0, 0.0, 0.2179], ["Ga", 0.1667, 0.3333, 0.2179], ["Ga", 0.3333, 0.6667, 0.2179], ["Ga", 0.3333, 0.1667, 0.2179], ["Ga", 0.5, 0.5, 0.2179], ["Ga", 0.6667, 0.8333, 0.2179], ["Ga", 0.5, 0.0, 0.2179], ["Ga", 0.6667, 0.3333, 0.2179], ["Ga", 0.8333, 0.6667, 0.2179], ["Ga", 0.8333, 0.1667, 0.2179], ["N", 0.1667, 0.6667, 0.2314], ["N", 0.3333, 1.0, 0.2314], ["N", 0.1667, 0.1667, 0.2314], ["N", 0.3333, 0.5, 0.2314], ["N", 0.5, 0.8333, 0.2314], ["N", 0.5, 0.3333, 0.2314], ["N", 0.6667, 0.6667, 0.2314], ["N", 0.8333, 1.0, 0.2314], ["N", 0.6667, 0.1667, 0.2314], ["N", 0.8333, 0.5, 0.2314], ["N", 0.0, 0.8333, 0.2314], ["N", 1.0, 0.3333, 0.2314], ["H", 0.3333, 1.0, 0.2528], ["H", 0.1667, 0.1667, 0.2528], ["H", 0.3333, 0.5, 0.2528], ["H", 0.5, 0.8333, 0.2528], ["H", 0.6667, 0.6667, 0.2528], ["H", 0.6667, 0.1667, 0.2528], ["H", 0.8333, 0.5, 0.2528], ["H", 0.0, 0.8333, 0.2528], ["H", 1.0, 0.3333, 0.2528], ["O", 0.7656, 0.8776, 0.7366], ["O", 0.3686, 0.6547, 0.7016], ["Hf", 0.5784, 0.6223, 0.8854], ["Pr", 0.3921, 0.0895, 0.8139], ["Hf", 0.2533, 0.4275, 0.7059], ["O", 0.1396, 0.4774, 0.7332], ["O", 0.5152, 0.3526, 0.7471], ["Pr", 0.0681, 0.0368, 0.7774], ["Pr", 0.9249, 0.0798, 0.7042], ["O", 0.917, 0.9047, 0.6729], ["O", 0.9078, 0.8088, 0.7907], ["O", 0.0067, 0.3579, 0.908], ["Hf", 0.2091, 0.4689, 0.8989], ["Hf", 0.7629, 0.8535, 0.939], ["O", 0.1598, 0.4645, 0.673], ["Pr", 0.3182, 0.1561, 0.7253], ["N", 0.2813, 0.5152, 0.7886], ["Pr", 0.9382, 0.4852, 0.8773], ["O", 0.1378, 0.2877, 0.6257], ["Hf", 0.0172, 0.7937, 0.9371], ["O", 0.7801, 0.0132, 0.9163], ["O", 0.4005, 0.3247, 0.8069], ["O", 0.5796, 0.0794, 0.89], ["O", 0.5362, 0.6113, 0.7416], ["O", 0.6913, 0.3489, 0.9613], ["Pr", 0.927, 0.7868, 0.8399], ["O", 0.4842, 0.967, 0.9609], ["O", 0.2479, 0.3177, 0.7453], ["O", 0.1129, 0.9205, 0.9039], ["O", 0.3625, 0.1, 0.6805], ["O", 0.8565, 0.1746, 0.9641], ["Hf", 0.3748, 0.3674, 0.9364], ["N", 0.903, 0.379, 0.7782], ["O", 0.4145, 0.5682, 0.9143], ["N", 0.9947, 0.4963, 0.6329], ["N", 0.7336, 0.6963, 0.9154], ["Hf", 0.7228, 0.5063, 0.9325], ["O", 0.2403, 0.671, 0.9096], ["O", 0.9503, 0.1594, 0.7499], ["Hf", 0.7263, 0.7419, 0.7703], ["O", 0.1546, 0.2236, 0.69], ["O", 0.4311, 0.4178, 0.6969], ["N", 0.5893, 0.9117, 0.6211], ["O", 0.1027, 0.7098, 0.774], ["O", 0.7197, 0.6062, 0.8595], ["O", 0.3884, 0.8723, 0.8305], ["Hf", 0.6237, 0.4984, 0.7182], ["O", 0.8361, 0.1766, 0.6256], ["Pr", 0.6492, 0.0966, 0.6561], ["Pr", 0.7603, 0.0394, 0.8677], ["O", 0.6893, 0.8808, 0.7946], ["N", 0.2191, 0.3965, 0.9565], ["Pr", 0.2197, 0.349, 0.8332], ["N", 0.8097, 0.6266, 0.7418], ["O", 0.823, 0.6623, 0.629], ["N", 0.9938, 0.6809, 0.6815], ["O", 0.1867, 0.5099, 0.8605], ["O", 0.8466, 0.6523, 0.9637], ["O", 0.9285, 0.6098, 0.9171], ["O", 0.0616, 0.9532, 0.7236], ["Hf", 0.5461, 0.2406, 0.8816], ["O", 0.6948, 0.6811, 0.6934], ["O", 0.5925, 0.7938, 0.8671], ["Pr", 0.1567, 0.9972, 0.6566], ["O", 0.6197, 0.1412, 0.7982], ["N", 0.5964, 0.292, 0.8421], ["Pr", 0.2865, 0.8408, 0.8731], ["Hf", 0.07, 0.351, 0.7682], ["Pr", 0.0266, 0.1818, 0.9349], ["Hf", 0.772, 0.316, 0.8151], ["Pr", 0.6873, 0.7703, 0.6501], ["O", 0.7295, 0.3538, 0.9053], ["O", 0.6873, 0.4283, 0.6837], ["Hf", 0.1532, 0.0761, 0.8771], ["O", 0.1942, 0.8356, 0.6299], ["N", 0.2133, 0.2703, 0.8965], ["Hf", 0.008, 0.3248, 0.6478], ["O", 0.6031, 0.7925, 0.9649], ["O", 0.6576, 0.9211, 0.6829], ["Pr", 0.703, 0.0523, 0.7652], ["O", 0.3475, 0.0908, 0.8727], ["O", 0.1665, 0.7955, 0.9612], ["N", 0.9594, 0.9414, 0.9568], ["N", 0.5042, 0.8846, 0.7422], ["Pr", 0.4825, 0.7229, 0.8213], ["O", 0.8639, 0.224, 0.6785], ["O", 0.5147, 0.5405, 0.6287], ["Pr", 0.6747, 0.1526, 0.9367], ["Hf", 0.6022, 0.4749, 0.8277], ["Pr", 0.2784, 0.699, 0.7549], ["Hf", 0.9073, 0.5713, 0.7743], ["Pr", 0.466, 0.3381, 0.6536], ["O", 0.0639, 0.7138, 0.858], ["Hf", 0.9112, 0.772, 0.7071], ["O", 0.5298, 0.4011, 0.9058], ["O", 0.6705, 0.3396, 0.6303], ["O", 0.2797, 0.0637, 0.771], ["Pr", 0.1969, 0.6822, 0.6654], ["O", 0.3127, 0.1549, 0.6253], ["O", 0.329, 0.1961, 0.958], ["Hf", 0.4175, 0.4458, 0.7729], ["O", 0.5424, 0.4926, 0.9603], ["O", 0.4544, 0.5123, 0.8505], ["N", 0.5864, 0.5968, 0.7966], ["O", 0.1558, 0.0392, 0.8337], ["Hf", 0.5654, 0.7863, 0.716], ["N", 0.8037, 0.5206, 0.8119], ["O", 0.8604, 0.2729, 0.8467], ["Hf", 0.8439, 0.5295, 0.6541], ["O", 0.9468, 0.9996, 0.868], ["O", 0.0682, 0.2237, 0.7998], ["Pr", 0.3629, 0.727, 0.9481]]}, "structure_after_r2scan": {"lattice_angstrom": [[9.567, 5.524, 0.0], [-9.567, 5.524, 0.0], [0.0, 0.0, 47.668]], "sites_fractional": [["Ga", 0.9958, 0.4987, 0.594], ["Ga", 0.175, 0.8361, 0.5917], ["Ga", 0.9993, 0.0012, 0.5808], ["Ga", 0.165, 0.3342, 0.5892], ["Ga", 0.3299, 0.6635, 0.5812], ["Ga", 0.3311, 0.1644, 0.5887], ["Ga", 0.5021, 0.5085, 0.5909], ["Ga", 0.6532, 0.8446, 0.588], ["Ga", 0.5084, 0.9862, 0.59], ["Ga", 0.6641, 0.3315, 0.5914], ["Ga", 0.8285, 0.666, 0.5901], ["Ga", 0.8377, 0.172, 0.589], ["N", 0.1614, 0.6646, 0.5765], ["N", 0.3414, 0.9998, 0.5767], ["N", 0.1659, 0.1683, 0.5739], ["N", 0.3335, 0.4981, 0.5748], ["N", 0.4897, 0.826, 0.5699], ["N", 0.4994, 0.3372, 0.5768], ["N", 0.6677, 0.6779, 0.5764], ["N", 0.8319, 0.0019, 0.5747], ["N", 0.666, 0.1656, 0.5763], ["N", 0.8309, 0.5003, 0.5768], ["N", 0.0027, 0.833, 0.5769], ["N", 0.001, 0.3392, 0.5752], ["Ga", 0.1634, 0.6656, 0.5346], ["Ga", 0.3354, 0.9997, 0.5354], ["Ga", 0.1687, 0.1691, 0.5332], ["Ga", 0.3339, 0.4983, 0.5337], ["Ga", 0.4997, 0.8339, 0.5311], ["Ga", 0.5011, 0.3344, 0.5355], ["Ga", 0.6666, 0.6681, 0.5352], ["Ga", 0.8314, 0.0007, 0.5334], ["Ga", 0.6661, 0.1671, 0.5352], ["Ga", 0.833, 0.4988, 0.5357], ["Ga", 0.0003, 0.8307, 0.5343], ["Ga", 0.0001, 0.335, 0.5349], ["N", 0.0, 0.5, 0.5207], ["N", 0.1667, 0.8333, 0.5207], ["N", 0.0, 0.0, 0.5207], ["N", 0.1667, 0.3333, 0.5207], ["N", 0.3333, 0.6667, 0.5207], ["N", 0.3333, 0.1667, 0.5207], ["N", 0.5, 0.5, 0.5207], ["N", 0.6667, 0.8333, 0.5207], ["N", 0.5, 0.0, 0.5207], ["N", 0.6667, 0.3333, 0.5207], ["N", 0.8333, 0.6667, 0.5207], ["N", 0.8333, 0.1667, 0.5207], ["Ga", 0.0, 0.5, 0.4796], ["Ga", 0.1667, 0.8333, 0.4796], ["Ga", 0.0, 0.0, 0.4796], ["Ga", 0.1667, 0.3333, 0.4796], ["Ga", 0.3333, 0.6667, 0.4796], ["Ga", 0.3333, 0.1667, 0.4796], ["Ga", 0.5, 0.5, 0.4796], ["Ga", 0.6667, 0.8333, 0.4796], ["Ga", 0.5, 0.0, 0.4796], ["Ga", 0.6667, 0.3333, 0.4796], ["Ga", 0.8333, 0.6667, 0.4796], ["Ga", 0.8333, 0.1667, 0.4796], ["N", 0.1667, 0.6667, 0.4662], ["N", 0.3333, 1.0, 0.4662], ["N", 0.1667, 0.1667, 0.4662], ["N", 0.3333, 0.5, 0.4662], ["N", 0.5, 0.8333, 0.4662], ["N", 0.5, 0.3333, 0.4662], ["N", 0.6667, 0.6667, 0.4662], ["N", 0.8333, 1.0, 0.4662], ["N", 0.6667, 0.1667, 0.4662], ["N", 0.8333, 0.5, 0.4662], ["N", 0.0, 0.8333, 0.4662], ["N", 1.0, 0.3333, 0.4662], ["Ga", 0.1667, 0.6667, 0.4252], ["Ga", 0.3333, 1.0, 0.4252], ["Ga", 0.1667, 0.1667, 0.4252], ["Ga", 0.3333, 0.5, 0.4252], ["Ga", 0.5, 0.8333, 0.4252], ["Ga", 0.5, 0.3333, 0.4252], ["Ga", 0.6667, 0.6667, 0.4252], ["Ga", 0.8333, 1.0, 0.4252], ["Ga", 0.6667, 0.1667, 0.4252], ["Ga", 0.8333, 0.5, 0.4252], ["Ga", 0.0, 0.8333, 0.4252], ["Ga", 1.0, 0.3333, 0.4252], ["N", 0.0, 0.5, 0.4117], ["N", 0.1667, 0.8333, 0.4117], ["N", 0.0, 0.0, 0.4117], ["N", 0.1667, 0.3333, 0.4117], ["N", 0.3333, 0.6667, 0.4117], ["N", 0.3333, 0.1667, 0.4117], ["N", 0.5, 0.5, 0.4117], ["N", 0.6667, 0.8333, 0.4117], ["N", 0.5, 0.0, 0.4117], ["N", 0.6667, 0.3333, 0.4117], ["N", 0.8333, 0.6667, 0.4117], ["N", 0.8333, 0.1667, 0.4117], ["Ga", 0.0, 0.5, 0.3707], ["Ga", 0.1667, 0.8333, 0.3707], ["Ga", 0.0, 0.0, 0.3707], ["Ga", 0.1667, 0.3333, 0.3707], ["Ga", 0.3333, 0.6667, 0.3707], ["Ga", 0.3333, 0.1667, 0.3707], ["Ga", 0.5, 0.5, 0.3707], ["Ga", 0.6667, 0.8333, 0.3707], ["Ga", 0.5, 0.0, 0.3707], ["Ga", 0.6667, 0.3333, 0.3707], ["Ga", 0.8333, 0.6667, 0.3707], ["Ga", 0.8333, 0.1667, 0.3707], ["N", 0.1667, 0.6667, 0.3572], ["N", 0.3333, 1.0, 0.3572], ["N", 0.1667, 0.1667, 0.3572], ["N", 0.3333, 0.5, 0.3572], ["N", 0.5, 0.8333, 0.3572], ["N", 0.5, 0.3333, 0.3572], ["N", 0.6667, 0.6667, 0.3572], ["N", 0.8333, 1.0, 0.3572], ["N", 0.6667, 0.1667, 0.3572], ["N", 0.8333, 0.5, 0.3572], ["N", 0.0, 0.8333, 0.3572], ["N", 1.0, 0.3333, 0.3572], ["H", 0.3333, 1.0, 0.3358], ["H", 0.1667, 0.1667, 0.3358], ["H", 0.3333, 0.5, 0.3358], ["H", 0.5, 0.8333, 0.3358], ["H", 0.6667, 0.6667, 0.3358], ["H", 0.6667, 0.1667, 0.3358], ["H", 0.8333, 0.5, 0.3358], ["H", 0.0, 0.8333, 0.3358], ["H", 1.0, 0.3333, 0.3358], ["Ga", 0.9976, 0.4967, 0.0063], ["Ga", 0.1686, 0.8342, 0.9981], ["Ga", 0.995, 0.993, 0.9957], ["Ga", 0.1798, 0.3445, 0.9959], ["Ga", 0.3348, 0.6598, 0.0103], ["Ga", 0.3317, 0.1716, 0.996], ["Ga", 0.5127, 0.5014, 0.9982], ["Ga", 0.6612, 0.8307, 0.0007], ["Ga", 0.4966, 0.9991, 0.9983], ["Ga", 0.6669, 0.3328, 0.9988], ["Ga", 0.8371, 0.6678, 0.0011], ["Ga", 0.8358, 0.1663, 0.001], ["N", 0.1674, 0.6656, 0.0138], ["N", 0.3319, 0.003, 0.0116], ["N", 0.1619, 0.1665, 0.0108], ["N", 0.345, 0.4988, 0.0148], ["N", 0.4966, 0.8343, 0.0147], ["N", 0.5007, 0.331, 0.013], ["N", 0.6706, 0.6688, 0.0138], ["N", 0.8315, 0.9962, 0.0132], ["N", 0.6651, 0.1644, 0.0128], ["N", 0.8326, 0.4975, 0.0147], ["N", 0.0051, 0.8345, 0.0133], ["N", 0.0074, 0.3354, 0.0135], ["Ga", 0.1655, 0.6683, 0.0559], ["Ga", 0.3334, 0.0019, 0.053], ["Ga", 0.1655, 0.1656, 0.0522], ["Ga", 0.3346, 0.4956, 0.0554], ["Ga", 0.5028, 0.837, 0.0556], ["Ga", 0.4993, 0.3321, 0.0535], ["Ga", 0.6665, 0.6663, 0.0543], ["Ga", 0.8344, 0.9992, 0.0538], ["Ga", 0.6661, 0.1667, 0.0537], ["Ga", 0.8309, 0.4992, 0.0553], ["Ga", 0.0009, 0.835, 0.0538], ["Ga", 0.0015, 0.3317, 0.0546], ["N", 0.0, 0.5, 0.0679], ["N", 0.1667, 0.8333, 0.0679], ["N", 0.0, 0.0, 0.0679], ["N", 0.1667, 0.3333, 0.0679], ["N", 0.3333, 0.6667, 0.0679], ["N", 0.3333, 0.1667, 0.0679], ["N", 0.5, 0.5, 0.0679], ["N", 0.6667, 0.8333, 0.0679], ["N", 0.5, 0.0, 0.0679], ["N", 0.6667, 0.3333, 0.0679], ["N", 0.8333, 0.6667, 0.0679], ["N", 0.8333, 0.1667, 0.0679], ["Ga", 0.0, 0.5, 0.109], ["Ga", 0.1667, 0.8333, 0.109], ["Ga", 0.0, 0.0, 0.109], ["Ga", 0.1667, 0.3333, 0.109], ["Ga", 0.3333, 0.6667, 0.109], ["Ga", 0.3333, 0.1667, 0.109], ["Ga", 0.5, 0.5, 0.109], ["Ga", 0.6667, 0.8333, 0.109], ["Ga", 0.5, 0.0, 0.109], ["Ga", 0.6667, 0.3333, 0.109], ["Ga", 0.8333, 0.6667, 0.109], ["Ga", 0.8333, 0.1667, 0.109], ["N", 0.1667, 0.6667, 0.1224], ["N", 0.3333, 1.0, 0.1224], ["N", 0.1667, 0.1667, 0.1224], ["N", 0.3333, 0.5, 0.1224], ["N", 0.5, 0.8333, 0.1224], ["N", 0.5, 0.3333, 0.1224], ["N", 0.6667, 0.6667, 0.1224], ["N", 0.8333, 1.0, 0.1224], ["N", 0.6667, 0.1667, 0.1224], ["N", 0.8333, 0.5, 0.1224], ["N", 0.0, 0.8333, 0.1224], ["N", 1.0, 0.3333, 0.1224], ["Ga", 0.1667, 0.6667, 0.1635], ["Ga", 0.3333, 1.0, 0.1635], ["Ga", 0.1667, 0.1667, 0.1635], ["Ga", 0.3333, 0.5, 0.1635], ["Ga", 0.5, 0.8333, 0.1635], ["Ga", 0.5, 0.3333, 0.1635], ["Ga", 0.6667, 0.6667, 0.1635], ["Ga", 0.8333, 1.0, 0.1635], ["Ga", 0.6667, 0.1667, 0.1635], ["Ga", 0.8333, 0.5, 0.1635], ["Ga", 0.0, 0.8333, 0.1635], ["Ga", 1.0, 0.3333, 0.1635], ["N", 0.0, 0.5, 0.1769], ["N", 0.1667, 0.8333, 0.1769], ["N", 0.0, 0.0, 0.1769], ["N", 0.1667, 0.3333, 0.1769], ["N", 0.3333, 0.6667, 0.1769], ["N", 0.3333, 0.1667, 0.1769], ["N", 0.5, 0.5, 0.1769], ["N", 0.6667, 0.8333, 0.1769], ["N", 0.5, 0.0, 0.1769], ["N", 0.6667, 0.3333, 0.1769], ["N", 0.8333, 0.6667, 0.1769], ["N", 0.8333, 0.1667, 0.1769], ["Ga", 0.0, 0.5, 0.2179], ["Ga", 0.1667, 0.8333, 0.2179], ["Ga", 0.0, 0.0, 0.2179], ["Ga", 0.1667, 0.3333, 0.2179], ["Ga", 0.3333, 0.6667, 0.2179], ["Ga", 0.3333, 0.1667, 0.2179], ["Ga", 0.5, 0.5, 0.2179], ["Ga", 0.6667, 0.8333, 0.2179], ["Ga", 0.5, 0.0, 0.2179], ["Ga", 0.6667, 0.3333, 0.2179], ["Ga", 0.8333, 0.6667, 0.2179], ["Ga", 0.8333, 0.1667, 0.2179], ["N", 0.1667, 0.6667, 0.2314], ["N", 0.3333, 1.0, 0.2314], ["N", 0.1667, 0.1667, 0.2314], ["N", 0.3333, 0.5, 0.2314], ["N", 0.5, 0.8333, 0.2314], ["N", 0.5, 0.3333, 0.2314], ["N", 0.6667, 0.6667, 0.2314], ["N", 0.8333, 1.0, 0.2314], ["N", 0.6667, 0.1667, 0.2314], ["N", 0.8333, 0.5, 0.2314], ["N", 0.0, 0.8333, 0.2314], ["N", 1.0, 0.3333, 0.2314], ["H", 0.3333, 1.0, 0.2528], ["H", 0.1667, 0.1667, 0.2528], ["H", 0.3333, 0.5, 0.2528], ["H", 0.5, 0.8333, 0.2528], ["H", 0.6667, 0.6667, 0.2528], ["H", 0.6667, 0.1667, 0.2528], ["H", 0.8333, 0.5, 0.2528], ["H", 0.0, 0.8333, 0.2528], ["H", 1.0, 0.3333, 0.2528], ["O", 0.7505, 0.8835, 0.7372], ["O", 0.3804, 0.6499, 0.6912], ["Hf", 0.5929, 0.632, 0.8862], ["Pr", 0.3861, 0.0977, 0.8084], ["Hf", 0.2447, 0.4427, 0.7059], ["O", 0.1681, 0.5161, 0.7374], ["O", 0.5083, 0.3562, 0.7473], ["Pr", 0.0374, 0.0322, 0.7687], ["Pr", 0.8977, 0.0775, 0.7014], ["O", 0.9015, 0.9071, 0.6698], ["O", 0.8898, 0.8274, 0.7919], ["O", 0.0414, 0.3954, 0.9079], ["Hf", 0.2349, 0.4879, 0.8935], ["Hf", 0.7728, 0.8737, 0.9375], ["O", 0.1139, 0.4784, 0.6818], ["Pr", 0.3158, 0.1693, 0.7246], ["N", 0.2675, 0.5047, 0.7919], ["Pr", 0.9491, 0.49, 0.8763], ["O", 0.1659, 0.343, 0.6266], ["Hf", 0.012, 0.7934, 0.9362], ["O", 0.7973, 0.0361, 0.914], ["O", 0.3869, 0.3225, 0.8066], ["O", 0.5928, 0.0883, 0.8873], ["O", 0.5162, 0.6099, 0.7412], ["O", 0.6901, 0.345, 0.9609], ["Pr", 0.9358, 0.803, 0.8394], ["O", 0.4845, 0.9722, 0.9602], ["O", 0.2314, 0.3188, 0.7431], ["O", 0.097, 0.9155, 0.9027], ["O", 0.351, 0.1034, 0.6803], ["O", 0.8509, 0.1771, 0.9636], ["Hf", 0.3801, 0.3774, 0.9361], ["N", 0.9011, 0.3887, 0.7778], ["O", 0.4252, 0.582, 0.9154], ["N", 0.9932, 0.5008, 0.6341], ["N", 0.7518, 0.7116, 0.9163], ["Hf", 0.7295, 0.508, 0.9325], ["O", 0.268, 0.6978, 0.9023], ["O", 0.9326, 0.1705, 0.7461], ["Hf", 0.7075, 0.7443, 0.7715], ["O", 0.1182, 0.2523, 0.6834], ["O", 0.4115, 0.4036, 0.697], ["N", 0.5881, 0.9118, 0.6204], ["O", 0.083, 0.7243, 0.7752], ["O", 0.7237, 0.6162, 0.8582], ["O", 0.3701, 0.8616, 0.823], ["Hf", 0.6104, 0.5031, 0.7181], ["O", 0.8561, 0.179, 0.6268], ["Pr", 0.6515, 0.105, 0.6539], ["Pr", 0.7656, 0.047, 0.8657], ["O", 0.6575, 0.8754, 0.7942], ["N", 0.2283, 0.4099, 0.9588], ["Pr", 0.2035, 0.34, 0.8304], ["N", 0.7975, 0.6367, 0.7409], ["O", 0.8149, 0.6612, 0.6289], ["N", 0.9881, 0.698, 0.6804], ["O", 0.1819, 0.5093, 0.8561], ["O", 0.855, 0.6488, 0.9643], ["O", 0.9321, 0.6102, 0.9169], ["O", 0.0498, 0.9703, 0.7191], ["Hf", 0.5555, 0.2491, 0.8812], ["O", 0.6814, 0.6881, 0.6943], ["O", 0.6043, 0.802, 0.8673], ["Pr", 0.1419, 0.9852, 0.6574], ["O", 0.6117, 0.1508, 0.7948], ["N", 0.582, 0.2901, 0.8404], ["Pr", 0.2786, 0.8616, 0.8675], ["Hf", 0.0623, 0.3554, 0.7668], ["Pr", 0.0345, 0.2124, 0.9341], ["Hf", 0.7627, 0.3196, 0.8136], ["Pr", 0.6677, 0.7666, 0.6508], ["O", 0.7356, 0.3558, 0.9053], ["O", 0.6795, 0.4399, 0.6832], ["Hf", 0.1643, 0.0866, 0.8801], ["O", 0.1933, 0.8393, 0.6296], ["N", 0.2245, 0.2858, 0.8986], ["Hf", 0.0182, 0.3302, 0.6524], ["O", 0.6105, 0.8059, 0.9632], ["O", 0.649, 0.9289, 0.6836], ["Pr", 0.685, 0.0468, 0.7635], ["O", 0.3573, 0.1059, 0.8852], ["O", 0.1668, 0.7961, 0.9602], ["N", 0.9626, 0.9504, 0.9566], ["N", 0.4761, 0.8787, 0.7408], ["Pr", 0.4695, 0.7119, 0.8249], ["O", 0.8453, 0.2322, 0.6789], ["O", 0.5108, 0.5383, 0.6286], ["Pr", 0.6709, 0.151, 0.935], ["Hf", 0.5971, 0.4788, 0.8279], ["Pr", 0.2761, 0.7155, 0.7679], ["Hf", 0.8947, 0.573, 0.7726], ["Pr", 0.4579, 0.3327, 0.654], ["O", 0.0564, 0.7075, 0.8559], ["Hf", 0.8963, 0.7775, 0.706], ["O", 0.5435, 0.4181, 0.906], ["O", 0.657, 0.3254, 0.6304], ["O", 0.258, 0.0675, 0.7686], ["Pr", 0.1954, 0.6922, 0.6669], ["O", 0.2906, 0.1531, 0.6255], ["O", 0.3313, 0.2061, 0.9584], ["Hf", 0.4038, 0.4465, 0.7731], ["O", 0.5499, 0.4987, 0.9607], ["O", 0.4468, 0.5135, 0.8541], ["N", 0.5678, 0.5949, 0.797], ["O", 0.1897, 0.0131, 0.8415], ["Hf", 0.5465, 0.7851, 0.7155], ["N", 0.7874, 0.5207, 0.8094], ["O", 0.8535, 0.28, 0.8458], ["Hf", 0.8441, 0.5365, 0.6548], ["O", 0.9721, 0.0322, 0.863], ["O", 0.0526, 0.2122, 0.7962], ["Pr", 0.3612, 0.7347, 0.9443]]}, "definitions": "The barrier for holes is the channel's valence edge less the insulator's, and that for electrons is the insulator's conduction edge less the channel's. By our own rule, the glass's valence edge passes over one filled level for every 20 anions, which in oxides usually puts it 0.2 to 0.7 eV under the highest, and with nitrogen can put it further. Its conduction edge passes over up to as many empty levels that are spread over fewer than ten atoms.", "run_times": ["r²SCAN and HSE06 on the channel's crystal in our DFT code (4 atoms): 11 s on 16 vCPUs (Intel Xeon).", "melt, quench and vibrations of the glass with PET-MAD, 6 runs (98 atoms): 1,657 to 2,570 s each on 4 vCPUs (AMD EPYC).", "r²SCAN relaxation of the glass in our DFT code, 6 runs (98 atoms): 226 to 1,152 s each on 16 vCPUs (Intel Xeon).", "levels of the glass in our DFT code, once with HSE06 and twice with dielectric-dependent PBE0, 6 runs (98 atoms): 618 to 1,307 s each on 16 vCPUs (Intel Xeon).", "melt and quench of the insulator on the channel with PET-MAD, 10 runs (280 atoms): 1,092 to 2,115 s each on 16 vCPUs (AMD EPYC).", "r²SCAN relaxation of the stack in our DFT code, 10 runs (370 atoms): 598 to 1,715 s each on 16 vCPUs (Intel Xeon)."]}